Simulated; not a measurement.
{"formula": "Ca5(BO3)3F", "space_group": "Cm", "property": "barrier to an ion's migration", "of": {"ion": "Ca", "charge": 2, "mechanism": "vacancy", "path": "the easiest"}, "method": {"name": "r²SCAN in a supercell, on paths from nudged elastic bands in the learned potential PET-MAD", "program": "The DFT code, with UPET 0.3.1 and ASE 3.30 for the paths", "known_error": "For doubly charged ions in crystals without moments we have compared only four barriers with measurements, which plain r²SCAN missed by 0.1 to 0.3 eV, three of them too low."}, "notes": ["The barrier is the least energy, above the lowest form of one isolated vacancy, at which the hops that were found join into an endless path. The energy to make the vacancy, its binding to other defects, and zero-point motion are left out.", "The supercell has 54 atoms and repeats every 9.4 Å, with the crystal's lattice held. The vacancy is made by removing Ca²⁺, against a uniform background charge, so no polaron goes with it.", "The potential's own figures come from structures that the learned potential PET-MAD relaxed and DFT didn't. The potential was trained on r²SCAN, and has no notion of charge.", "An element's sites are numbered in the order in which the structure lists them.", "The search follows a limited number of forms and hops, and can miss a lower path.", "Fixed settings of the search for hops, unless a run says otherwise: BFGS relaxes the defect's forms to 0.015 eV/Å or for 150 steps, whichever comes first. Each hop is first relaxed halfway along, in up to 5 of the roomiest ways past the atoms in between. Only hops that may bear on a barrier, and a few more, get a band, by one of those ways. Another way gets one only if its middle lies below that band's top, so a lower way can be missed. A band starts with 5 to 9 images between its ends, and has springs of 1 eV/Å² and the improved tangent. FIRE moves it to 0.3 eV/Å or for 25 steps, and then, with its top image climbing and looser limits for the others, to 0.04 eV/Å or for 80 steps. A band that passes a resting place is split there. A top image that hasn't settled is then moved on its own, by BFGS. A hop is given up if its ends relax to other places, if over 0.12 eV/Å is left on its top image, or if an atom jumps over 2.2 Å between images. In a larger cell BFGS relaxes each form and saddle to 0.01 eV/Å or for 110 steps, with a saddle kept from moving along its unstable mode, or along its band if none is found. It counts as lost there if its fastest atom's distance to one of its 4 nearest neighbours changes by over 0.3 Å. Any band still running 120 minutes into the search is stopped, and so is any relaxation at 180 minutes.", "Fixed settings of the denser bands in PET-MAD: up to 12 hops that still have no saddle, and may decide the easiest path or the barrier that was asked for, get such bands from two starts, and keep the lower. Those have 7 to 35 images between their ends, whatever number the run has set, and springs of 5 eV/Å². FIRE moves them whole for up to 250 steps, and only then do their top images climb, by BFGS. They are given up 220 minutes into the search, and in this potential the search's other two limits on time are 180 minutes longer than usual.", "Fixed settings of DFT's correction of a hop: it takes up to 10 quasi-Newton steps, which start from the potential's force constants and move no atom over 0.2 Å. They end once the next is predicted to change the energy by under 0.02 eV, or 0.06 after the last that is allowed, and that change is added. A saddle whose first forces reach 0.15 eV/Å (rms) is also tested by a step off it, if any step is left.", "The remaining notes are on the crystal's structure and ground state.", "The gap in r²SCAN is typically 20 to 30% too narrow, by our tests."], "caution": "Some of these results are doubtful; see the notes after them.", "structure": {"cell": {"a": 8.122, "b": 16.041, "c": 3.534, "beta": 100.77}, "sites": [["Ca", "2a", 0, 0, 0], ["Ca", "4b", 0.112, 0.3824, 0.2933], ["Ca", "4b", 0.235, 0.1783, 0.6357], ["B", "2a", 0.3542, 0, 0.6758], ["B", "4b", 0.4194, 0.304, 0.0495], ["O", "2a", 0.1822, 0, 0.5869], ["O", "4b", 0.0569, 0.1453, 0.06], ["O", "4b", 0.2639, 0.3272, 0.8476], ["O", "4b", 0.4321, 0.2282, 0.2368], ["O", "4b", 0.4413, 0.0742, 0.7212], ["F", "2a", 0.7952, 0, 0.3928]], "relaxed_in": "r²SCAN", "starting_structure": "a measured one from the Crystallography Open Database"}, "values": {"barrier_eV": 0.82, "path_crosses_the_crystal": "along c", "hops_calculated_in_DFT": [{"between": "Ca3 and Ca3", "length_Å": 3.53, "direction": "along c", "saddle_above_the_lowest_form_eV": 0.82}], "energy_above_the_lowest_form_eV": {"Ca1": 0.0, "Ca2": 0.0, "Ca3": 0.04}, "neighbours_of_the_moving_ion": {"at_the_limiting_saddle": "3 O at 2.17 to 2.37 Å, 3 more O at 2.59 to 2.78 Å and 3 B at 2.84 to 3.12 Å", "nearest_other_atom_there": "Ca at 3.14 Å", "nearest_O_there_had_they_not_moved": "1.75 to 2.27 Å", "nearest_O_when_it_is_on_its_lattice_site": "6 at 2.33 to 2.54 Å"}, "by_the_learned_potential_alone": {"barrier_without_size_correction_eV": 0.83, "energies_along_the_limiting_hop_without_size_correction_eV": [0.0, 0.12, 0.33, 0.69, 0.78, 0.83, 0.59, 0.15, 0.0], "limiting_hop_bows_by_Å": 0.4}}, "ground_state": {"method": "r²SCAN", "program": "dft", "energy_above_hull_meV_per_atom": 4, "magnetic_order": "none"}, "notes_on_the_results": {"notes": ["As the potential relaxes it in this supercell, without DFT, the vacancy is lowest at Ca3. It is 0.15 eV higher at Ca2 and 0.24 eV higher at Ca1.", "The potential's figures are counted from its own lowest form, which it puts 0.24 eV below the one that is lowest in r²SCAN.", "The barrier isn't corrected for the strain between the defect and its periodic copies, which is often worth 0.1 eV. The potential's correction, from a cell of 324 atoms (16.1 Å), wasn't applied, since the potential misses r²SCAN's energy for a form or saddle here by over 0.2 eV. By a sum over point charges, the charge's interaction with its copies makes the barrier too high by about 0.8 eV divided by the static permittivity, which wasn't calculated.", "On the potential's vacancy and saddle, r²SCAN found forces of 0.28 eV/Å (rms). Relaxing them in r²SCAN moved atoms by up to 0.20 Å. That took 1 step for the vacancy and 2 steps for the saddle.", "Of 17 candidate hops, the potential has a finished band for 9. With no correction for the cell's size, it has the limiting hop's top at 0.83 eV. The lowest hops that this calculation left to the potential are one from Ca2 to Ca3, of 3.57 Å, with its top at 0.62 eV; one from Ca1 to Ca3, of 3.79 Å, at 1.40 eV; one from Ca2 to Ca3, of 3.61 Å, at 1.41 eV. Those with no finished band include one from Ca2 to Ca3, of 3.63 Å, whose roughly relaxed middle lies at 1.39 eV.", "Joining hops into one network in all three directions takes 1.29 eV, by a calculation that rests partly on structures which only the potential relaxed.", "In the supercell the potential has 0.83 eV for the saddle that limits its own easiest path, and on the same structures, with no atom moved, a second potential, PET-OMat, has 0.74 eV."]}, "run_times": {"this_property": ["The learned potential PET-MAD, relaxations and nudged elastic bands for a vacancy's hops, then single points of the smaller cell in PET-OMat (53 atoms, at least 9 paths, minima and saddles relaxed again with 323 atoms): 12 min on 16 vCPUs (Intel Xeon).", "The learned potential PET-MAD, finite-difference Hessian to precondition DFT's steps, 4 runs (53 atoms): 29 to 32 s each on 4 vCPUs (Intel Xeon), summing to 2.0 min.", "r²SCAN single point, 11 runs (53 atoms, 1 k-point, charged cell): 14 to 17 s each on 4 vCPUs (AMD EPYC), summing to 2.9 min.", "Together these used 3.6 vCPU-hours."]}}